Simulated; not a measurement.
{"material": "Ag(001) on TiO₂-ended SrTiO₃(001) (cubic perovskite structure)", "family": "metal films on oxides and halides", "design": {"metal": "Ag(001)", "substrate": "SrTiO3(001):TiO2"}, "interface": "Ag(001) on TiO₂-ended SrTiO₃(001) (cubic perovskite structure)", "metal_structure": "fcc", "model": "A clean film on a clean face, at 0 K. It is strained to a common cell with at least six of its atoms to a layer, and never to a smaller one or a multiple of that, even where the two lattices match, so it usually meets the face at many different sites. The work of adhesion is the work to part them, or twice the metal's surface energy if that is less. The contact angle follows from it by the Young–Dupré equation.", "method": "r²SCAN+rVV10 with PAW at 450 eV, in the DFT code. The learned potential PET-MAD searched for the face's reconstruction and the film's placing, and DFT relaxed the lowest that it found, with the ceramic's lower half held and the film's outer layers rigid. There is no dipole correction. Each material's crystal and surface energy, and an insulator's band edges, were calculated once beforehand, and aren't among this design's timed runs.", "check_against_measurements": {"summary": "The work of adhesion was compared with published wetting, mostly read at second hand (Harding 1970, Ogino 1973, Li 1992, Gladkikh 2015, and others). Nearly all is of liquid drops, whose works were divided by 0.78, the median ratio of the liquids' measured tensions to the calculated surface energies. On 46 pairs, changes were 0.73 J/m² off, against 0.84 for predicting none, but changes of substrate alone were no better than predicting none, and Fe, Co and Ni on silica came out about 1 J/m² too low. So the least change is supported only for a change of metal. A single contact angle, fitted to all pairs, does better, at 0.60. Pairs that reacted in the laboratory were left out, though some are allowed here, such as Ti on MgO. The angle was not scored, and the height and the barrier are unchecked. Three pairs that were found later, on Y₂O₃ and BaTiO₃, were missed by 0.4 to 0.6 J/m², and leave those figures nearly as they are. Only 16 of the listed crystals were compared, so the rest are unchecked, as are films of Sb, Bi and compounds.", "properties": {"work of adhesion": {"bar": "missed, with an error in a change of 0.73 J/m² where at most 0.45 was allowed, and 73% of signs right where 80% were needed", "least_change_taken_as_resolved": "0.8 J/m²"}}, "failed": {"a work of adhesion's change between two substrates": "an error in a change of 0.68 J/m², against a bar of 0.45 and 0.60 for predicting no change"}}, "warnings": ["A barrier below about 1 eV may be no barrier at all, since r²SCAN's Fermi level stops near its own conduction edge, which lies up to 0.8 eV below HSE06's.", "There is no Hubbard U, and no spin unless the metal is a magnet, so electrons that pass to the oxide's cations are poorly described."], "work_of_adhesion_J_per_m2": 0.91, "work_to_part_J_per_m2": 0.91, "work_to_part_before_sides_relax_J_per_m2": 1.02, "work_to_part_by_PET_MAD_J_per_m2": 0.53, "given_back_as_sides_relax_J_per_m2": {"film": 0.04, "ceramic": 0.08}, "contact_angle_degrees": 108, "metal_surface_energy_J_per_m2": 1.29, "ceramic_surface_energy_mean_of_both_faces_J_per_m2": 1.43, "first_layer_above_highest_ceramic_atom_angstrom": 2.43, "first_layer_to_nearest_ceramic_atom": {"Ag–Sr": {"least_angstrom": 4.39, "mean_angstrom": 4.67, "film_atoms": 9, "film_atoms_near_the_least": 6, "near_means_within_angstrom": 0.35}, "Ag–O": {"least_angstrom": 2.4, "mean_angstrom": 2.61, "film_atoms": 9, "film_atoms_near_the_least": 7, "near_means_within_angstrom": 0.35}, "Ag–Ti": {"least_angstrom": 2.85, "mean_angstrom": 3.03, "film_atoms": 9, "film_atoms_near_the_least": 7, "near_means_within_angstrom": 0.35}}, "in_the_top_angstrom_of_a_cell_of_the_bare_face": "2 O and 1 Ti", "area_angstrom2": 75.9, "film_principal_strains": [0.008, 0.008], "angle_as_laid_between_film_shortest_in_plane_bond_and_face_shortest_repeat_degrees": 26.6, "k_mesh": [3, 3, 1], "electron_barrier_with_HSE06_edges_eV": 0.21, "ceramic_HSE06_gap_on_its_mesh_eV": 3.36, "barrier_range_over_the_middle_atoms_eV": 0.29, "barrier_definition": "The bulk's HSE06 conduction edge, lined up on the electrostatic potential at the slab's middle atoms, less the slab's r²SCAN+rVV10 Fermi level. The range is the span of those atoms' line-ups. That span is between single sites of a thin, relaxed slab, and isn't the mean's error. In 173 test designs the innermost atoms alone moved the mean by at most about 0.25 eV.", "bulk_HSE06_and_r2SCAN_edges_seconds_on_16_CPUs": 19, "structure_relaxed_by_PET_MAD": {"cell_angstrom": [[3.897, 7.794, 0.0], [-7.794, 3.897, 0.0], [0.0, 0.0, 29.489]], "elements": ["Sr", "Sr", "Sr", "Sr", "Sr", "O", "O", "O", "O", "O", "Ti", "Ti", "Ti", "Ti", "Ti", "O", "O", "O", "O", "O", "O", "O", "O", "O", "O", "Sr", "Sr", "Sr", "Sr", "Sr", "O", "O", "O", "O", "O", "Ti", "Ti", "Ti", "Ti", "Ti", "O", "O", "O", "O", "O", "O", "O", "O", "O", "O", "Sr", "Sr", "Sr", "Sr", "Sr", "O", "O", "O", "O", "O", "Ti", "Ti", "Ti", "Ti", "Ti", "O", "O", "O", "O", "O", "O", "O", "O", "O", "O", "Ag", "Ag", "Ag", "Ag", "Ag", "Ag", "Ag", "Ag", "Ag", "Ag", "Ag", "Ag", "Ag", "Ag", "Ag", "Ag", "Ag", "Ag", "Ag", "Ag", "Ag", "Ag", "Ag", "Ag", "Ag", "Ag", "Ag", "Ag", "Ag", "Ag", "Ag", "Ag", "Ag", "Ag", "Ag", "Ag"], "positions_angstrom": [[-3.896, 3.898, 5.688], [-3.896, 7.795, 5.688], [-7.793, 3.898, 5.688], [0.001, 3.898, 5.688], [0.001, 7.795, 5.688], [-1.949, 5.846, 5.5], [-1.949, 9.743, 5.5], [-5.846, 5.846, 5.5], [1.948, 5.846, 5.5], [-1.949, 1.948, 5.5], [-1.947, 5.846, 7.4], [-1.947, 9.743, 7.4], [-5.844, 5.846, 7.4], [1.95, 5.846, 7.4], [-1.947, 1.949, 7.4], [-3.897, 5.846, 7.446], [-3.897, 9.743, 7.446], [0.0, 1.949, 7.446], [0.0, 5.846, 7.446], [-3.897, 1.949, 7.446], [-1.947, 3.897, 7.447], [-1.947, 7.794, 7.447], [-5.844, 3.897, 7.447], [-5.844, 7.794, 7.447], [1.95, 7.794, 7.447], [-3.897, 3.897, 9.417], [-3.897, 7.794, 9.417], [0.0, 0.0, 9.417], [0.0, 3.897, 9.417], [0.0, 7.794, 9.417], [-1.949, 5.846, 9.417], [-1.949, 9.743, 9.417], [-5.846, 5.846, 9.417], [1.948, 5.846, 9.417], [-1.949, 1.948, 9.417], [-1.95, 5.841, 11.311], [-1.943, 9.735, 11.314], [-5.846, 5.838, 11.312], [1.944, 5.841, 11.318], [-1.945, 1.947, 11.311], [-3.899, 5.848, 11.379], [-3.896, 9.746, 11.403], [0.001, 1.954, 11.376], [-0.007, 5.85, 11.374], [-3.89, 1.953, 11.378], [-1.948, 3.902, 11.382], [-1.948, 7.794, 11.379], [-5.844, 3.897, 11.382], [1.949, 3.902, 11.388], [1.952, 7.804, 11.381], [-3.878, 3.878, 13.383], [-3.896, 7.778, 13.37], [-3.887, 11.666, 13.357], [0.013, 3.898, 13.383], [0.024, 7.781, 13.38], [-1.976, 5.845, 13.361], [-1.906, 9.731, 13.335], [-5.858, 5.846, 13.341], [1.89, 5.886, 13.33], [-1.933, 1.979, 13.365], [-1.927, 5.829, 15.197], [-1.912, 9.696, 15.167], [-5.828, 5.785, 15.173], [2.003, 5.8, 15.168], [-1.896, 1.913, 15.202], [-3.954, 5.864, 15.342], [-3.92, 9.763, 15.19], [0.004, 2.014, 15.355], [-0.051, 5.934, 15.31], [-3.906, 1.93, 15.317], [-1.979, 3.935, 15.355], [-2.034, 7.82, 15.321], [-5.878, 3.898, 15.268], [1.914, 3.95, 15.242], [1.992, 7.842, 15.31], [-5.872, 15.71, 17.81], [-3.317, 14.36, 17.823], [-8.376, 17.143, 17.85], [-7.366, 13.213, 17.811], [-4.773, 11.785, 17.771], [-9.849, 14.659, 17.914], [-4.441, 18.278, 17.821], [-1.945, 16.9, 18.02], [-7.03, 19.733, 17.772], [-6.447, 17.717, 19.833], [-3.954, 16.317, 19.889], [-1.27, 15.04, 19.906], [-7.829, 15.157, 19.876], [-5.305, 13.764, 19.822], [-2.685, 12.56, 19.892], [-9.128, 12.526, 19.872], [-6.561, 11.196, 19.887], [-3.918, 9.923, 19.874], [-5.882, 15.747, 21.951], [-3.284, 14.448, 21.951], [-8.48, 17.046, 21.951], [-7.181, 13.149, 21.951], [-4.583, 11.85, 21.951], [-9.779, 14.448, 21.951], [-4.583, 18.345, 21.951], [-1.985, 17.046, 21.951], [-7.181, 19.644, 21.951], [-6.531, 17.696, 23.989], [-3.933, 16.397, 23.989], [-1.335, 15.098, 23.989], [-7.83, 15.098, 23.989], [-5.232, 13.799, 23.989], [-2.634, 12.5, 23.989], [-9.13, 12.5, 23.989], [-6.531, 11.201, 23.989], [-3.933, 9.902, 23.989]]}, "structure_relaxed_by_DFT": {"cell_angstrom": [[3.897, 7.794, 0.0], [-7.794, 3.897, 0.0], [0.0, 0.0, 29.489]], "elements": ["Sr", "Sr", "Sr", "Sr", "Sr", "O", "O", "O", "O", "O", "Ti", "Ti", "Ti", "Ti", "Ti", "O", "O", "O", "O", "O", "O", "O", "O", "O", "O", "Sr", "Sr", "Sr", "Sr", "Sr", "O", "O", "O", "O", "O", "Ti", "Ti", "Ti", "Ti", "Ti", "O", "O", "O", "O", "O", "O", "O", "O", "O", "O", "Sr", "Sr", "Sr", "Sr", "Sr", "O", "O", "O", "O", "O", "Ti", "Ti", "Ti", "Ti", "Ti", "O", "O", "O", "O", "O", "O", "O", "O", "O", "O", "Ag", "Ag", "Ag", "Ag", "Ag", "Ag", "Ag", "Ag", "Ag", "Ag", "Ag", "Ag", "Ag", "Ag", "Ag", "Ag", "Ag", "Ag", "Ag", "Ag", "Ag", "Ag", "Ag", "Ag", "Ag", "Ag", "Ag", "Ag", "Ag", "Ag", "Ag", "Ag", "Ag", "Ag", "Ag", "Ag"], "positions_angstrom": [[-3.896, 3.898, 5.688], [-3.896, 7.795, 5.688], [-7.793, 3.898, 5.688], [0.001, 3.898, 5.688], [0.001, 7.795, 5.688], [-1.949, 5.846, 5.5], [-1.949, 9.743, 5.5], [-5.846, 5.846, 5.5], [1.948, 5.846, 5.5], [-1.949, 1.948, 5.5], [-1.947, 5.846, 7.4], [-1.947, 9.743, 7.4], [-5.844, 5.846, 7.4], [1.95, 5.846, 7.4], [-1.947, 1.949, 7.4], [-3.897, 5.846, 7.446], [-3.897, 9.743, 7.446], [0.0, 1.949, 7.446], [0.0, 5.846, 7.446], [-3.897, 1.949, 7.446], [-1.947, 3.897, 7.447], [-1.947, 7.794, 7.447], [-5.844, 3.897, 7.447], [-5.844, 7.794, 7.447], [1.95, 7.794, 7.447], [-3.897, 3.897, 9.417], [-3.897, 7.794, 9.417], [0.0, 0.0, 9.417], [0.0, 3.897, 9.417], [0.0, 7.794, 9.417], [-1.949, 5.846, 9.417], [-1.949, 9.743, 9.417], [-5.846, 5.846, 9.417], [1.948, 5.846, 9.417], [-1.949, 1.948, 9.417], [-1.938, 5.839, 11.312], [-1.93, 9.734, 11.316], [-5.834, 5.837, 11.315], [1.955, 5.841, 11.32], [-1.935, 1.944, 11.312], [-3.907, 5.847, 11.375], [-3.905, 9.744, 11.407], [-0.007, 1.956, 11.376], [-0.016, 5.849, 11.362], [-3.898, 1.952, 11.367], [-1.959, 3.902, 11.38], [-1.958, 7.794, 11.375], [-5.856, 3.896, 11.374], [1.94, 3.902, 11.388], [1.943, 7.804, 11.369], [-3.879, 3.878, 13.387], [-3.895, 7.777, 13.368], [-3.883, 11.669, 13.356], [0.012, 3.898, 13.379], [0.02, 7.784, 13.378], [-1.975, 5.85, 13.358], [-1.896, 9.734, 13.332], [-5.858, 5.838, 13.335], [1.863, 5.904, 13.323], [-1.951, 1.974, 13.36], [-1.928, 5.833, 15.199], [-1.916, 9.699, 15.172], [-5.829, 5.795, 15.173], [2.003, 5.806, 15.164], [-1.897, 1.913, 15.202], [-3.951, 5.856, 15.331], [-3.927, 9.759, 15.148], [-0.005, 2.015, 15.331], [-0.056, 5.94, 15.315], [-3.911, 1.923, 15.318], [-1.983, 3.93, 15.328], [-2.047, 7.819, 15.311], [-5.884, 3.901, 15.251], [1.91, 3.944, 15.198], [1.996, 7.837, 15.305], [-5.87, 15.711, 17.724], [-3.303, 14.349, 17.743], [-8.391, 17.148, 17.77], [-7.346, 13.21, 17.729], [-4.776, 11.77, 17.679], [-9.846, 14.639, 17.841], [-4.45, 18.273, 17.74], [-1.946, 16.904, 17.947], [-7.028, 19.738, 17.678], [-6.454, 17.716, 19.727], [-3.955, 16.324, 19.803], [-1.277, 15.043, 19.82], [-7.825, 15.148, 19.788], [-5.295, 13.762, 19.719], [-2.676, 12.551, 19.799], [-9.129, 12.521, 19.772], [-6.558, 11.198, 19.793], [-3.919, 9.917, 19.787], [-5.881, 15.747, 21.823], [-3.283, 14.448, 21.823], [-8.479, 17.046, 21.823], [-7.18, 13.149, 21.823], [-4.582, 11.85, 21.823], [-9.778, 14.448, 21.823], [-4.582, 18.345, 21.823], [-1.984, 17.046, 21.823], [-7.18, 19.644, 21.823], [-6.531, 17.696, 23.86], [-3.933, 16.397, 23.86], [-1.335, 15.098, 23.86], [-7.83, 15.098, 23.86], [-5.232, 13.799, 23.86], [-2.634, 12.5, 23.86], [-9.129, 12.5, 23.86], [-6.531, 11.201, 23.86], [-3.933, 9.902, 23.86]]}, "run_times": ["search of a film's placings with PET-MAD (111 atoms): 56 s on 16 vCPUs (AMD EPYC).", "r²SCAN+rVV10 relaxation of a slab, 5 runs (36 to 111 atoms): 35 to 1,421 s each on 16 vCPUs (AMD EPYC, Intel Xeon).", "r²SCAN+rVV10 levels of a slab (111 atoms): 75 s on 16 vCPUs (AMD EPYC)."]}